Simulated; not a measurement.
{"formula": "Rb2NaAl6F21", "space_group": "C2", "property": "point defect", "of": {"defect": "Mg on Na's site"}, "method": {"name": "DD-RSH-CAM supercell at one k-point, with the atoms held where r²SCAN left them after a search in PBEsol, and corrected for its size", "program": "VASP 6.6.1, with our DFT code for the band gap and the permittivities, and pydefect 0.10.1 for the correction", "known_error": "Seventeen donors' levels were 0.19 eV from measured ones on average, but the six deeper than 0.1 eV were 0.4 off and the worst 1.7."}, "notes": ["This Mg has its usual valence at a charge of +1, so at −1 the last electrons may be trapped on the host's atoms beside it, or lie in its own 3s shell. Only the nearest neighbours are listed, so longer bonds may be left out.", "In our tests on seven alkali halides, DD-RSH-CAM's gap was within 0.45 eV of the measured one in five, and 0.8 and 1.3 eV too wide in the two fluorides. So this gap may be too wide, and levels may lie nearer one edge or both than is given.", "The remaining notes are on the crystal's structure and ground state.", "The gap of a halide in r²SCAN is typically 25 to 35% too narrow, by our tests."], "caution": "Some of these results are doubtful; see the notes after them.", "structure": {"cell": {"a": 12.044, "b": 6.975, "c": 10.149, "beta": 113.2}, "sites": [["Rb", "4c", 0.1368, 0, 0.9067], ["Na", "2a", 0, 0.4787, 0], ["Al", "4c", 0.0635, 0.4651, 0.6909], ["Al", "4c", 0.1867, 0.2154, 0.31], ["Al", "4c", 0.1867, 0.716, 0.307], ["F", "2b", 0, 0.5127, 0.5], ["F", "4c", 0.0347, 0.6489, 0.2861], ["F", "4c", 0.0526, 0.2839, 0.3397], ["F", "4c", 0.1075, 0.2239, 0.1252], ["F", "4c", 0.1231, 0.4222, 0.8757], ["F", "4c", 0.1402, 0.717, 0.12], ["F", "4c", 0.1454, 0.9647, 0.3118], ["F", "4c", 0.1603, 0.2833, 0.6641], ["F", "4c", 0.1754, 0.6495, 0.712], ["F", "4c", 0.2308, 0.4656, 0.3133], ["F", "4c", 0.2305, 0.7045, 0.4989]], "relaxed_in": "r²SCAN", "starting_structure": "a measured one from the Crystallography Open Database"}, "values": {"host_band_gap_eV": 14.57, "stable_charges": [1, -1], "further_charges_may_be_stable": true, "transition_levels": [{"charges": "+1/-1", "above_valence_band_eV": 13.51, "below_conduction_band_eV": 1.06}]}, "ground_state": {"method": "r²SCAN", "program": "our DFT code", "energy_above_hull_meV_per_atom": 1, "magnetic_order": "none"}, "notes_on_the_results": {"notes": ["By its imaginary polar vibration the perfect crystal would distort at 0 K, and these numbers are for the undistorted form.", "Charges from +1 to −1 were calculated, in a supercell of 90 atoms whose images lie 10.1 Å apart. There, at one mean-value k-point, away from Γ, VASP relaxed eleven defect structures with PBEsol, and then, with r²SCAN, the best at each charge that the defect held. A relaxation stops, often at its first step in the second functional, once it is predicted to gain under 4 meV more in the first or 8 meV in the second, and that gain is counted. One that runs out of steps may have up to 50 meV left. The size correction (after Kumagai and Oba) uses a static permittivity taken as 4.8 to 11.6 by axis. In our DFT code's perturbation theory with r²SCAN a polar vibration is imaginary, at 26i cm⁻¹, so the crystal has no static permittivity of its own, and that vibration is taken as real and very soft.", "VASP then ran DD-RSH-CAM on three of the defect's structures and on the perfect cell, with the atoms held. Those are the states that were stable in r²SCAN or might become so, and the hybrid hasn't tested any other charge. The valence-band top is the perfect cell's highest level, moved by r²SCAN's step from its k-point to the true top, and the gap of 14.6 eV is DD-RSH-CAM's by our DFT code. DD-RSH-CAM's share of exact exchange falls from 100% at short range to 54% at long range, which is the inverse of the crystal's electronic permittivity, and is half way between at 0.3 Å.", "As the Fermi level rises through the gap, the defect's charge goes from +1 to −1. (+1/−1) lies 13.51 eV above the valence-band top and 1.06 eV below the conduction-band bottom. It takes more than one electron at once, but there the charge 0 lies 0.00 eV higher, so near that a negative U isn't shown.", "Counting from the valence-band top, the study from r²SCAN's energies, in HSE06's gap of 9.6 eV, has (+1/0) at 8.54 eV. That puts (+1/0) 1.03 eV below HSE06's conduction-band bottom. That study's energy at a charge of 0 isn't plain r²SCAN's, whose self-interaction tends to spread a carrier. The trapped electron's energy is taken from its orbital, as calculated in the same structure without that carrier. Not all of that study's levels are settled.", "At a charge of +1, it has 6 F at 2.02 to 2.07 Å, where Na had 6 F at 2.27 to 2.34 Å. At a charge of −1, it has 4 F at 2.08 to 2.40 Å, where Na had 6 F at 2.27 to 2.34 Å (of which 2 F are now 2.83 to 3.07 Å away).", "With self-interaction taken out, the study in r²SCAN traps an electron 1.03 eV from the conduction-band bottom, at a charge of 0. Methods can differ by half an eV or more on such a carrier, even on one structure.", "At a charge of −1 the extra electrons spread widely from each of the search's usual starting structures that settled in PBEsol, whose conduction band lies too low. So four distorted starting structures were relaxed again at a k-point where that band lies 0.80 eV higher. The lowest structure that kept those electrons localised was relaxed in r²SCAN at the usual k-point, and kept them there too.", "No starting structure put a second electron into the first one's distortion, so a state with two may lie lower than any here, which would deepen its level or add one."]}, "run_times": {"this_property": ["Our DFT code, r²SCAN DFPT permittivity and Born charges with their ground state (30 atoms, 24 k-points, further k-points of its own for the field's response): 24 s on 16 vCPUs (Intel Xeon).", "Our DFT code, RPA@r²SCAN dielectric matrix at one q-point with its ground state (30 atoms, 3 k-points, 1,635 empty bands, 150 eV screening cutoff): 1.7 min on 16 vCPUs (Intel Xeon).", "Our DFT code, DD-RSH-CAM single point (30 atoms, 15 k-points): 2.2 min on 16 vCPUs (Intel Xeon).", "Our DFT code, DD-RSH-CAM's screened stand-in single point with band energies (30 atoms, 15 k-points, bands at 1 k-point): 2.2 min on 16 vCPUs (Intel Xeon).", "Our DFT code, r²SCAN single point (30 atoms, 24 k-points): 17 s on 4 vCPUs (Intel Xeon).", "Our DFT code, HSE06 single point with band energies (30 atoms, 15 k-points, bands at 1 k-point): 96 s on 16 vCPUs (AMD EPYC).", "Our DFT code, r²SCAN single point with band energies (30 atoms, 63 k-points, bands at 4 k-points): 12 s on 16 vCPUs (AMD EPYC).", "Our DFT code, r²SCAN DFPT Γ-point phonons, permittivity and Born charges with their ground state (30 atoms, 24 k-points, further k-points of its own for the field's response): 72 s on 16 vCPUs (AMD EPYC).", "pydefect, finite-size charge corrections, 20 runs: 2 to 4 s each on 4 vCPUs, summing to 51 s.", "Its runs, timed or not, include those on the perfect crystal, and the semilocal search for the defect's structures."]}}